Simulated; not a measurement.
{"formula": "Ag2AlAsS4", "space_group": "P1", "property": "infrared spectrum", "method": {"name": "r²SCAN, from the harmonic vibrations at Γ and the Born charges", "program": "dft", "known_error": "In our tests of r²SCAN on 200 measured infrared and Raman lines of 41 crystals, half of the frequencies were within 1.6% and nine in ten within 7%, soft ones worst, but no intensity was compared with a measurement."}, "notes": ["By symmetry, the optical modes are 21A, seen in both Raman and infrared spectra.", "Only a few kinds of bond are examined in naming a mode's motion, so it may also stretch others.", "The lines are at their harmonic, transverse frequencies. Stability away from Γ wasn't calculated. Intensities are areas, averaged over directions and for a mole of the formula as it's written. A relative one has the largest as 100. Only the main shares of the kinetic energy are given.", "The remaining notes are on the crystal's structure and ground state.", "r²SCAN puts Cu's and Ag's filled d levels too high, so such a compound's gap is typically 0.6 to 1.1 eV too narrow, and can close."], "caution": "Some of these results are doubtful; see the notes after them.", "structure": {"cell": {"a": 5.193, "b": 6.283, "c": 6.364, "alpha": 71.73, "beta": 67.52, "gamma": 88.49}, "sites": [["Ag", "1a", 0, 0, 0], ["Ag", "1a", 0.1957, 0.6367, 0.5636], ["Al", "1a", 0.4594, 0.4961, 0.0044], ["As", "1a", 0.6971, 0.2619, 0.4622], ["S", "1a", 0.1368, 0.186, 0.2536], ["S", "1a", 0.3862, 0.8097, 0.7777], ["S", "1a", 0.6532, 0.6141, 0.2235], ["S", "1a", 0.8047, 0.3361, 0.7593]], "relaxed_in": "r²SCAN", "starting_structure": "a calculated one from the Alexandria database"}, "values": {"infrared_active_lines": 21, "strongest_line_cm-1": 503, "its_intensity_km_per_mol": 519, "total_intensity_km_per_mol": 2636, "highest_polar_longitudinal_frequency_cm-1": 526, "lines": [{"frequency_cm-1": 35, "symmetry": "A", "relative_intensity": 0, "raman_active": true, "kinetic_energy": "Ag 88%"}, {"frequency_cm-1": 37, "symmetry": "A", "relative_intensity": 2, "raman_active": true, "kinetic_energy": "Ag 71%, S 18%"}, {"frequency_cm-1": 49, "symmetry": "A", "relative_intensity": 3, "raman_active": true, "kinetic_energy": "Ag 65%, S 19%"}, {"frequency_cm-1": 53, "symmetry": "A", "relative_intensity": 0, "raman_active": true, "kinetic_energy": "Ag 86%"}, {"frequency_cm-1": 82, "symmetry": "A", "relative_intensity": 2, "raman_active": true, "kinetic_energy": "Ag 41%, As 38%, S 19%"}, {"frequency_cm-1": 104, "symmetry": "A", "relative_intensity": 2, "raman_active": true, "kinetic_energy": "Ag 38%, S 27%, As 24%"}, {"frequency_cm-1": 152, "symmetry": "A", "relative_intensity": 21, "raman_active": true, "kinetic_energy": "As 49%, S 36%"}, {"frequency_cm-1": 170, "symmetry": "A", "relative_intensity": 3, "raman_active": true, "kinetic_energy": "S 49%, Al 26%, As 19%"}, {"frequency_cm-1": 179, "symmetry": "A", "relative_intensity": 7, "raman_active": true, "kinetic_energy": "S 59%, As 20%"}, {"frequency_cm-1": 186, "symmetry": "A", "relative_intensity": 20, "raman_active": true, "kinetic_energy": "S 78%"}, {"frequency_cm-1": 217, "symmetry": "A", "relative_intensity": 18, "raman_active": true, "kinetic_energy": "S 84%"}, {"frequency_cm-1": 230, "symmetry": "A", "relative_intensity": 2, "raman_active": true, "kinetic_energy": "S 72%"}, {"frequency_cm-1": 238, "symmetry": "A", "relative_intensity": 4, "raman_active": true, "kinetic_energy": "S 87%"}, {"frequency_cm-1": 266, "symmetry": "A", "relative_intensity": 45, "raman_active": true, "kinetic_energy": "S 83%"}, {"frequency_cm-1": 292, "symmetry": "A", "relative_intensity": 7, "raman_active": true, "kinetic_energy": "S 85%"}, {"frequency_cm-1": 302, "symmetry": "A", "relative_intensity": 44, "raman_active": true, "kinetic_energy": "S 82%, As 16%", "motion": "stretches As–S"}, {"frequency_cm-1": 306, "symmetry": "A", "relative_intensity": 55, "raman_active": true, "kinetic_energy": "S 78%, As 18%", "motion": "stretches As–S"}, {"frequency_cm-1": 350, "symmetry": "A", "relative_intensity": 25, "raman_active": true, "kinetic_energy": "S 87%", "motion": "stretches As–S"}, {"frequency_cm-1": 360, "symmetry": "A", "relative_intensity": 83, "raman_active": true, "kinetic_energy": "S 50%, Al 49%", "motion": "stretches Al–S"}, {"frequency_cm-1": 400, "symmetry": "A", "relative_intensity": 65, "raman_active": true, "kinetic_energy": "Al 52%, S 44%", "motion": "stretches Al–S"}, {"frequency_cm-1": 503, "symmetry": "A", "relative_intensity": 100, "raman_active": true, "kinetic_energy": "Al 62%, S 38%", "motion": "stretches Al–S"}]}, "ground_state": {"method": "r²SCAN", "program": "dft", "energy_above_hull_meV_per_atom": 104, "magnetic_order": "none"}, "notes_on_the_results": {"notes": ["The second strongest line, at 360 cm⁻¹, is 83% as strong as the strongest, so a small error could make them change places.", "The Born charges, as means over directions and each element's atoms, are 0.95 for Ag, 2.68 for Al, 2.68 for As and −1.82 for S. A line's dipole needn't follow from the mean Born charges, since their principal values run from 0.60 to 1.30 for Ag, from 1.68 to 3.63 for As and from −3.01 to −0.68 for S."]}, "run_times": {"this_property": ["r²SCAN DFPT Γ-point phonons, permittivity and Born charges with their ground state (8 atoms, 120 k-points, further k-points of its own for the field's response): 87 s on 16 vCPUs (Intel Xeon)."]}}